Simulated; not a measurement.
{"formula": "Ra2YIrO6", "space_group": "Fm-3m", "property": "Bader charges", "method": {"name": "r²SCAN, with Bader's analysis of the density", "program": "our DFT code", "known_error": "In our tests on over 100 crystals, our DFT code's and VASP's mean charges of an element differed by 0.01 e in the median, and by about 0.3 e at most, in perchlorates, where our DFT code's match a calculation with all the electrons."}, "notes": ["A Bader charge is not an oxidation state: in a salt it's usually smaller, and in an alloy it also counts how the atoms share the space.", "Our own script averages the atoms' charges, and gives any maximum of the density on a bond between two like atoms of a non-metal or metalloid to those atoms.", "Electrons between the atoms, as in an electride, count as an atom's unless the density has a maximum there.", "The values leave out spin–orbit coupling.", "The remaining notes are on the crystal's structure and ground state.", "Nearly all the compounds of Ra from which the hull is built are copies of like elements' compounds, so a missing competing phase is likelier than usual.", "Without a U, r²SCAN can turn an insulating oxide or halide with moments into a metal.", "The magnetic orders were compared without spin–orbit coupling, which is strong on Ir, and can change which is lowest.", "r²SCAN can give a metal moments that are too large, or that the real one lacks, and can choose the wrong order."], "caution": "The crystal's structure or ground state is in some doubt; see the notes after the results.", "structure": {"cell": {"a": 8.441}, "sites": [["Ra", "8c", 0.25, 0.25, 0.25], ["Y", "4a", 0, 0, 0], ["Ir", "4b", 0.5, 0.5, 0.5], ["O", "24e", 0.2654, 0, 0]], "relaxed_in": "r²SCAN", "starting_structure": "a guess, made by putting other elements into another crystal's structure, with its cell estimated from like compounds, by learned potentials and a fit to DFT's volumes"}, "values": {"mean_charges_e": {"Ra": 1.61, "Y": 2.18, "Ir": 2.02, "O": -1.24}, "mean_basin_volumes_Å3": {"Ra": 24.8, "Y": 11.9, "Ir": 11.2, "O": 13.0}}, "ground_state": {"method": "r²SCAN", "program": "our DFT code", "energy_above_hull_meV_per_atom": 0, "magnetic_order": "ferromagnetic"}, "notes_on_the_results": {"notes": ["The remaining notes are on the crystal's structure and ground state.", "The Ir ions lie on a symmetry axis and, by a rough count from the net moment, may have their d level partly filled. Uniform strains that split it led to no clearly lower state, but no run started from a Jahn–Teller distortion that alternates from ion to ion. So r²SCAN could have missed a gap that needs such a distortion, or an order of the orbitals or charges.", "By the formula's charges, its Ir has four 5d electrons, and in an octahedron spin–orbit coupling usually leaves such an ion with no moment (J = 0). So the real crystal may well have no moments on Ir, and no order of them. In our tests K₂OsBr₆ and Ba₂YIrO₆ kept their moments even with the coupling, though both are really non-magnetic (Warzanowski et al., doi:10.1103/PhysRevB.108.125120, 2023; and Hammerath et al., arXiv:1707.06027, 2017)."]}, "run_times": {"this_property": ["Our DFT code, r²SCAN single point with Bader charges (10 atoms, 1,024 k-points, spin-polarised): 46 s on 4 vCPUs (Intel Xeon)."]}}